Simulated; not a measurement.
{"formula": "Rb2MnS2", "space_group": "Ibam", "property": "infrared spectrum", "method": {"name": "r²SCAN+rVV10, from the harmonic vibrations at Γ and the Born charges, with those charges from Berry phases, and with the electronic permittivity in HSE06", "program": "dft", "known_error": "In our tests of r²SCAN on 200 measured infrared and Raman lines of 41 crystals, half of the frequencies were within 1.6% and nine in ten within 7%, soft ones worst, but no intensity was compared with a measurement; none of those tests was on a magnet."}, "notes": ["In our tests HSE06's electronic permittivity was 5% below the measured one in MnO, and 7 to 25% below PBEsol+U's in four oxides.", "By symmetry, the optical modes are 4Ag + 5B1g + 3B2g + 3B3g, seen in Raman spectra alone; 2B1u + 4B2u + 4B3u, seen in infrared spectra alone; and 2Au, seen in neither.", "Only a few kinds of bond are examined in naming a mode's motion, so it may also stretch others.", "The lines are at their harmonic, transverse frequencies. Stability away from Γ wasn't calculated. Intensities are areas, averaged over directions and for a mole of the formula as it's written. A relative one has the largest as 100, and is null where symmetry forbids the line. Brackets give the direction of the field that is absorbed. Only the main shares of the kinetic energy are given.", "The remaining notes are on the crystal's structure and ground state.", "Without a U, the gap in r²SCAN+rVV10 of a compound with moments on an open d shell can be several times too narrow.", "r²SCAN+rVV10 can choose the wrong magnetic order, or give one to a crystal that really has none."], "values": {"infrared_active_lines": 10, "strongest_line_cm-1": 255, "its_intensity_km_per_mol": 356, "total_intensity_km_per_mol": 903, "highest_polar_longitudinal_frequency_cm-1": 319, "lines": [{"frequency_cm-1": 63, "symmetry": "B3u (∥ a)", "relative_intensity": 0, "raman_active": false, "kinetic_energy": "Rb 90%"}, {"frequency_cm-1": 68, "symmetry": "B3g", "relative_intensity": null, "raman_active": true, "kinetic_energy": "Rb 99%"}, {"frequency_cm-1": 71, "symmetry": "B1g", "relative_intensity": null, "raman_active": true, "kinetic_energy": "Rb 98%"}, {"frequency_cm-1": 75, "symmetry": "Ag", "relative_intensity": null, "raman_active": true, "kinetic_energy": "Rb 99%"}, {"frequency_cm-1": 75, "symmetry": "B2u (∥ b)", "relative_intensity": 1, "raman_active": false, "kinetic_energy": "Rb 90%"}, {"frequency_cm-1": 77, "symmetry": "B1g", "relative_intensity": null, "raman_active": true, "kinetic_energy": "Rb 85%"}, {"frequency_cm-1": 85, "symmetry": "Au", "relative_intensity": null, "raman_active": false, "kinetic_energy": "Rb 99%"}, {"frequency_cm-1": 89, "symmetry": "B2g", "relative_intensity": null, "raman_active": true, "kinetic_energy": "Rb 99%"}, {"frequency_cm-1": 91, "symmetry": "Ag", "relative_intensity": null, "raman_active": true, "kinetic_energy": "Rb 94%"}, {"frequency_cm-1": 100, "symmetry": "B1u (∥ c)", "relative_intensity": 12, "raman_active": false, "kinetic_energy": "Rb 41%, Mn 34%, S 25%"}, {"frequency_cm-1": 105, "symmetry": "B1g", "relative_intensity": null, "raman_active": true, "kinetic_energy": "S 85%"}, {"frequency_cm-1": 109, "symmetry": "B3u (∥ a)", "relative_intensity": 26, "raman_active": false, "kinetic_energy": "Rb 44%, S 41%"}, {"frequency_cm-1": 122, "symmetry": "B2g", "relative_intensity": null, "raman_active": true, "kinetic_energy": "Mn 74%, S 26%"}, {"frequency_cm-1": 123, "symmetry": "B2u (∥ b)", "relative_intensity": 15, "raman_active": false, "kinetic_energy": "Rb 50%, Mn 30%, S 20%"}, {"frequency_cm-1": 130, "symmetry": "B3g", "relative_intensity": null, "raman_active": true, "kinetic_energy": "Mn 71%, S 29%"}, {"frequency_cm-1": 142, "symmetry": "B2u (∥ b)", "relative_intensity": 5, "raman_active": false, "kinetic_energy": "S 92%"}, {"frequency_cm-1": 151, "symmetry": "Ag", "relative_intensity": null, "raman_active": true, "kinetic_energy": "S 93%"}, {"frequency_cm-1": 162, "symmetry": "B3u (∥ a)", "relative_intensity": 0, "raman_active": false, "kinetic_energy": "S 72%, Mn 21%"}, {"frequency_cm-1": 171, "symmetry": "B1g", "relative_intensity": null, "raman_active": true, "kinetic_energy": "Mn 68%, S 29%"}, {"frequency_cm-1": 246, "symmetry": "B2g", "relative_intensity": null, "raman_active": true, "kinetic_energy": "S 73%, Mn 26%", "motion": "stretches Mn–S"}, {"frequency_cm-1": 247, "symmetry": "B3g", "relative_intensity": null, "raman_active": true, "kinetic_energy": "S 70%, Mn 29%", "motion": "stretches Mn–S"}, {"frequency_cm-1": 252, "symmetry": "Au", "relative_intensity": null, "raman_active": false, "kinetic_energy": "S 99%", "motion": "stretches Mn–S"}, {"frequency_cm-1": 255, "symmetry": "B1u (∥ c)", "relative_intensity": 100, "raman_active": false, "kinetic_energy": "S 53%, Mn 47%", "motion": "stretches Mn–S"}, {"frequency_cm-1": 284, "symmetry": "B3u (∥ a)", "relative_intensity": 45, "raman_active": false, "kinetic_energy": "S 61%, Mn 39%", "motion": "stretches Mn–S"}, {"frequency_cm-1": 286, "symmetry": "B2u (∥ b)", "relative_intensity": 47, "raman_active": false, "kinetic_energy": "S 63%, Mn 37%", "motion": "stretches Mn–S"}, {"frequency_cm-1": 294, "symmetry": "Ag", "relative_intensity": null, "raman_active": true, "kinetic_energy": "S 100%", "motion": "stretches Mn–S"}, {"frequency_cm-1": 306, "symmetry": "B1g", "relative_intensity": null, "raman_active": true, "kinetic_energy": "S 71%, Mn 29%", "motion": "stretches Mn–S"}]}, "structure": {"cell": {"a": 7.072, "b": 13.127, "c": 6.184}, "sites": [["Rb", "8j", 0.1561, 0.3516, 0], ["Mn", "4a", 0, 0, 0.25], ["S", "8j", 0.1856, 0.0997, 0]], "relaxed_in": "r²SCAN+rVV10", "starting_structure": "a measured one from the Crystallography Open Database"}, "ground_state": {"method": "r²SCAN+rVV10", "program": "dft", "energy_above_hull_meV_per_atom": 0, "magnetic_order": "antiferromagnetic"}, "notes_on_the_results": {"notes": ["The Born charges, as means over directions and each element's atoms, are 1.17 for Rb, 1.43 for Mn and −1.88 for S. A line's dipole needn't follow from the mean Born charges, since their principal values run from 1.03 to 2.15 for Mn and from −2.23 to −1.23 for S."]}, "run_times": {"this_property": ["r²SCAN+rVV10 finite-difference Γ-point phonons with their ground state (10 atoms, 48 k-points, spin-polarised): 2.0 min on 16 vCPUs (AMD EPYC).", "r²SCAN+rVV10 single point with Berry-phase polarisation, 11 runs (10 atoms, 5×5×5 k-mesh, spin-polarised): 10 to 22 s each on 16 vCPUs (AMD EPYC), summing to 3.1 min.", "HSE06 single point (10 atoms, 16 k-points, spin-polarised): 23 s on 16 vCPUs (AMD EPYC).", "HSE06 DFPT permittivity and Born charges with their ground state (10 atoms, 16 k-points, further k-points of its own for the field's response, spin-polarised): 1.8 min on 32 vCPUs (AMD EPYC).", "Together these used 2.4 vCPU-hours."]}}